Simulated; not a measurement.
{"formula": "Rb3Cd2Br3Cl4", "space_group": "Immm", "property": "band gap", "method": {"name": "HSE06, without phonons or spin–orbit coupling, but for the values that name the coupling", "program": "dft", "known_error": "In our tests on 31 oxides and halides of Zn, Cd, Ga, In, Ge, Sn or Sb, HSE06's gap was nearly always narrower than the measured one, by 0.55 eV on average."}, "notes": ["Coordinates of k are in the reciprocal axes of the conventional cell."], "structure": {"cell": {"a": 5.195, "b": 5.431, "c": 26.926}, "sites": [["Rb", "2a", 0, 0, 0], ["Rb", "4i", 0, 0, 0.1821], ["Cd", "4i", 0, 0, 0.396], ["Br", "2c", 0.5, 0.5, 0], ["Br", "4j", 0.5, 0, 0.0958], ["Cl", "4i", 0, 0, 0.3011], ["Cl", "4j", 0.5, 0, 0.3998]], "relaxed_in": "r²SCAN+rVV10", "starting_structure": "a calculated one from the Alexandria database"}, "values": {"band_gap_eV": 3.11, "gap_type": "indirect", "valence_top_at": "zone-boundary point k = (0, 0.5, 0.5)", "conduction_bottom_at": "Γ", "least_direct_gap_eV": 3.59, "least_direct_gap_at": "Γ", "band_gap_with_spin_orbit_eV": 3.07}, "ground_state": {"method": "r²SCAN+rVV10", "program": "dft", "energy_above_hull_meV_per_atom": 35, "band_gap_eV": 2.55, "magnetic_order": "none"}, "notes_on_the_results": {"notes": ["The gap with spin–orbit coupling is HSE06's, less the 0.04 eV that the coupling takes from the gap in r²SCAN on this structure."]}, "run_times": {"this_property": ["HSE06 single point with band energies (12 atoms, 25 k-points, bands at 5 k-points): 32 s on 16 vCPUs (Intel Xeon).", "r²SCAN single point, 2 runs (12 atoms): 7 s (25 k-points) and 16 s (100 k-points) on 4 vCPUs (Intel Xeon).", "r²SCAN single point with band energies (12 atoms, 25 k-points, bands at 48 k-points): 13 s on 16 vCPUs (AMD EPYC).", "r²SCAN single point with band energies (12 atoms, 25 k-points, bands at 25 k-points): 12 s on 4 vCPUs (Intel Xeon).", "r²SCAN+SOC single point with band energies (12 atoms, 25 k-points, with a search for the band edges over many further k-points): 54 s on 16 vCPUs (Intel Xeon).", "Together these used 29 vCPU-minutes.", "Of these, the runs added for a study of the band edges with spin–orbit coupling (methods run: r²SCAN, r²SCAN+SOC) used 20 vCPU-minutes.", "A calculation may also rest on runs that weren't added for it."]}}